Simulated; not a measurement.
{"formula": "CsNa2CuO2", "space_group": "I4/mmm", "property": "spin–orbit splittings at the band edges", "method": {"name": "r²SCAN with spin–orbit coupling", "program": "dft", "known_error": "In our tests on 11 semiconductors with no atom heavier than tellurium, r²SCAN's split-off energies were typically 5% under the measured ones (in Carrier and Wei, arXiv:cond-mat/0403409), while its gaps are usually too narrow, and its spin splittings have had only one test against measurement (Sakano et al., arXiv:1205.3005)."}, "notes": ["The bands, and so the gap, were made self-consistent with spin–orbit coupling, with no atom moved.", "The crystal has an inversion, which with time reversal keeps every level twofold, so no band's spins are split.", "Coordinates of k are in the reciprocal axes of the conventional cell.", "The remaining notes are on the crystal's structure and ground state.", "r²SCAN binds monovalent Cu in oxides too weakly against divalent Cu and the metal, by about 0.1 eV for each Cu atom in our test against measurement. So it makes Cu₂O unstable against CuO and Cu, though the real one is stable.", "r²SCAN puts Cu's and Ag's filled d levels too high, so such a compound's gap is typically 0.8 to 1.5 eV too narrow, and can close."], "structure": {"cell": {"a": 4.608, "c": 9.976}, "sites": [["Cs", "2a", 0, 0, 0], ["Na", "4d", 0, 0.5, 0.25], ["Cu", "2b", 0, 0, 0.5], ["O", "4e", 0, 0, 0.3199]], "relaxed_in": "r²SCAN", "starting_structure": "a calculated one, made by putting other elements into a structure from the Materials Project or the Crystallography Open Database and relaxing it with the learned potential PET-OMat"}, "values": {"r²SCAN_gap_without_the_coupling_eV": 2.35, "r²SCAN_gap_with_the_coupling_eV": 2.32, "valence_top_at": "zone-boundary point k = (0, 0, 1)", "conduction_bottom_at": "Γ", "valence_spin_splitting_meV": 0, "valence_spin_splitting_coefficient_α_eV_Å": 0, "conduction_spin_splitting_meV": 0, "conduction_spin_splitting_coefficient_α_eV_Å": 0}, "ground_state": {"method": "r²SCAN", "program": "dft", "energy_above_hull_meV_per_atom": 1, "magnetic_order": "none"}, "notes_on_the_results": {"notes": ["Without the coupling, neither edge is a threefold level that lies clear of the other bands, so no split-off energy is given."]}, "run_times": {"this_property": ["r²SCAN+SOC single point with band energies (6 atoms, 75 k-points, with a search for the band edges over many further k-points): 7 s on 16 vCPUs (Intel Xeon)."]}}